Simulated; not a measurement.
{"series": "The dislocations of Ta, each in its lowest form found", "what_changes": "the dislocation", "about": "These values are gathered from the members' own records, and the series may have further members that aren't given here. A pair of members is compared in the methods that have both. The methods disagree on it if two put it in opposite orders, each by more than any stated margin, and it's otherwise too close to tell if one is within that margin. Signs are counted likewise. A percentage is null where the mean size is within the margin. Agreement between methods doesn't show that they're right.", "quantities": [{"quantity": "the excess energy in that array, in eV for each Å of line", "methods_and_checks": ["Plane-wave PAW DFT, on periodic arrays of dislocations 1 to 4 nm apart. PBEsol relaxed the structures, or RPBE those of Fe, Co and Ni, and the other methods are single points. Three cores were compared with electron micrographs, within a check that failed on semiconductors. r²SCAN makes Al's Lomer core compact, as seen. In PBEsol, Ti's prismatic edge is 7% too narrow, and the partials of Al's 60° dislocation are 24% too far apart (18–36% by other fits, with 30% allowed). Energies, bond lengths and all other cores, including every bcc one, are unchecked."], "members": [{"member": "1/2⟨111⟩ screw dislocation", "PBEsol": 0.61, "r²SCAN": 0.59, "RPBE": 0.558}, {"member": "1/2⟨111⟩ 71° mixed dislocation", "PBEsol": 1.085, "r²SCAN": 1.076, "RPBE": 1.037}, {"member": "1/2⟨111⟩ edge dislocation", "PBEsol": 1.124, "r²SCAN": 1.117, "RPBE": 1.079}, {"member": "⟨100⟩ edge dislocation", "PBEsol": 1.521, "r²SCAN": 1.493, "RPBE": 1.405}], "agreement": {"margin": 0.005, "all methods": {"on_each_member's_sign": {"agree": 4, "disagree": 0}, "on_each_pair's_order": {"agree": 6, "disagree": 0}}, "r²SCAN against PBEsol": {"on_each_member's_sign": {"agree": 4, "disagree": 0}, "on_each_pair's_order": {"agree": 6, "disagree": 0}, "mean_difference": -0.016, "mean_absolute_difference_as_percent_of_the_mean_size": 1.5, "mean_absolute_difference_in_changes_between_members_as_percent_of_their_mean_size": 2.7}, "RPBE against PBEsol": {"on_each_member's_sign": {"agree": 4, "disagree": 0}, "on_each_pair's_order": {"agree": 6, "disagree": 0}, "mean_difference": -0.0653, "mean_absolute_difference_as_percent_of_the_mean_size": 6.0, "mean_absolute_difference_in_changes_between_members_as_percent_of_their_mean_size": 7.8}}}]}